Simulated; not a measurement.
{"formula": "La5MgAl4", "space_group": "P4/mmm", "property": "optical response and colour of a metal", "method": {"name": "r²SCAN", "program": "dft", "known_error": "In our tests on 21 metals, its reflectance near 633 nm missed the measured one by 4 percentage points in the median, but by 19 to 28 in copper, TiN and AuAl₂, and in an earlier test by 38 in VN."}, "notes": ["The spectrum is that of independent particles, without local fields or spin–orbit coupling. The free electrons' damping isn't calculated, but taken as 0.1 eV. The transitions between bands are smeared by 0.1 eV, and their lifetimes, which would smooth peaks and dips, are left out.", "A reflectance is a flat surface's at normal incidence, and the colour is that of its mirror reflection in daylight. They and ε are means over polarisations. The film is free-standing and has that mean ε, and the sunlight is AM1.5G. The sphere is far smaller than the wavelength, and a value for a range is a mean over photon energy. The dip is the lowest clear local minimum from 390 to 750 nm, and its place is only rough.", "These are the figures of the magnetic order that is given, and can change much with that order. The plasma energy and colour can be far off if the moments are false. r²SCAN misplaces the f levels of La, so the transitions from or to them are unreliable.", "The lowest plasmon is taken as the first energy at which ε₁ rises through zero with an ε₂ under 2, or under 5 if that zero is sharp. The strongest peak of energy loss can lie far higher. Over 8 eV ε₁ often grazes zero, so the plasmon can be many eV wide, and another zero could have counted. Its energy hasn't been tested against measurement."], "caution": "The crystal's structure or ground state is in some doubt; see the notes after the results.", "structure": {"cell": {"a": 3.827, "c": 19.476}, "sites": [["La", "1a", 0, 0, 0], ["La", "2g", 0, 0, 0.1949], ["La", "2g", 0, 0, 0.3888], ["Mg", "1d", 0.5, 0.5, 0.5], ["Al", "2h", 0.5, 0.5, 0.0971], ["Al", "2h", 0.5, 0.5, 0.2948]], "relaxed_in": "r²SCAN", "starting_structure": "a calculated one from the Alexandria database"}, "values": {"unscreened_plasma_energy_of_free_electrons_eV": 2.43, "least_unscreened_plasma_energy_over_polarisations_eV": 1.85, "polarisation_of_plasmon_and_onset": "across c", "lowest_plasmon_eV": 11.73, "interband_onset_eV": null, "reflectance_percent": {"450 nm": 67, "550 nm": 58, "633 nm": 59, "650 nm": 60}, "permittivity_at_633_nm": {"ε1": -3.8, "ε2": 23}, "dip_in_reflectance": {"wavelength_nm": 570, "reflectance_percent": 57}, "interband_ε2": {"0.5 eV": 32, "0.75 eV": 33, "1 eV": 40, "1.25 eV": 52, "1.5 eV": 38, "2 eV": 22, "3 eV": 9.9, "5 eV": 3.6}, "plasmonic_quality_−ε1/ε2_at_633_nm": 0.17, "colour_CIELAB": {"L*": 81, "a*": 1, "b*": -7, "C*": 7}, "sunlight_absorbed_by_an_opaque_piece_percent": 38, "daylight_through_a_10_nm_film_percent": 19, "width_of_hyperbolic_range_eV": 0.0, "absorption_of_a_small_sphere_in_water_um2_per_um3": {"400 to 700 nm": 14, "700 to 1350 nm": 3.5}, "mean_interband_ε2_from_800_to_2500_nm": 40}, "ground_state": {"method": "r²SCAN", "program": "dft", "energy_above_hull_meV_per_atom": 70, "magnetic_order": "ferromagnetic", "kind_of_order_is_decided_in_this_method": false}, "notes_on_the_results": {"notes": ["The free electrons' plasma energy is 2.43 eV (2.7 across c and 1.9 along c). The plasmon is given for light polarised across c, where the crystal conducts best. That polarisation's ε₁ first rises through zero at 0.39 eV, but with an ε₂ of 45 that is too damped to count as a plasmon. The lowest zero that is sharp, or has little loss, is the plasmon at 11.73 eV.", "Up to 8 eV, the mean ε₂ of the transitions between bands has local peaks of 52 at 1.2 eV and 6.0 at 6.1 eV. For light polarised across c, the ε₂ of the transitions between bands is already over 1 at 0.3 eV, the lowest energy that is looked at, so no onset is given. A clear window, in which it stays under 1 just above the plasmon, is looked for only where the plasmon lies under 5 eV.", "Between 0.5 and 5 eV, a small sphere of it in water absorbs with its most prominent peak at 4.43 eV, where its cross-section for each volume is 117 μm² per μm³ and ε is −2.8 + 3.8i. The sphere's plasmon needs ε₁ near −3.5 and a small ε₂.", "From 0.3 eV, the lowest energy that is looked at, to 0.39 eV, ε₁ is negative for one polarisation and positive for another, and that is the widest of several such stretches. But to count as hyperbolic it has to be larger in size than ε₂ in both, and no such range is 0.05 eV wide. Within that stretch it comes nearest at 0.34 eV, where ε is −8.8 + 51i across c and 8.0 + 51i along c.", "The remaining notes are on the crystal's structure and ground state.", "The magnetic order is undecided, since no order with opposed spins was tried. DFT often gives a metal weak moments that the real one lacks, so this one's may not be real."]}, "run_times": {"this_property": ["r²SCAN single point with independent-particle optics (10 atoms, 324 k-points, 162-point k-mesh for the optics, 179 bands, k·p interpolation between the k-points, spin-polarised): 84 s on 16 vCPUs (AMD EPYC)."]}}